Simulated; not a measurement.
{"formula": "Cs3La2DyTe6", "space_group": "C2/m", "property": "relaxed structure and formation energy", "method": {"name": "r²SCAN+rVV10", "program": "our DFT code"}, "notes": ["A learned potential took the relaxation's first steps, and DFT finished it. No distortion of lower symmetry was looked for, except any that an order of spins or orbitals brings, so the crystal may be unstable against one.", "The values with spin–orbit coupling rest on a further run, with no atom moved. All the others leave it out. In our tests on six compounds, our DFT code and VASP differed by 0.01 eV per atom on average in the coupling's effect on the formation energy.", "The hull is built from a list of measured and predicted phases of these elements, in the same method. Most of those were relaxed by a learned potential and then loosely by DFT, which in a few left the potential's cell as it was.", "A label such as Cs1 counts that element's sites, in the structure's order.", "The formation energy is relative to bcc Cs, double hcp La, hcp Dy (taken without spin, though weak 5d moments would lower that metal by about 20 meV per atom in r²SCAN with 4f frozen) and trigonal Te.", "Our list of phases has no other structure of this formula, so none was compared.", "Dy is calculated as trivalent, with its 4f electrons held in the core, so their moment and levels are left out. Its PAW file is pslibrary's, regenerated with an added f projector that was set by agreement with VASP.", "Holding 4f in the core leaves false steps in formation energy from one lanthanide to the next. The energy above the hull mostly cancels these steps. A frozen 4f shell overstates the lanthanides' contraction. In our r²SCAN tests against measured cells, insulators' volumes were typically 2% too large with Pr or Nd and 1 to 2% too small with Dy to Tm, against 0.5% too large with Y, La or Lu.", "The gap in r²SCAN+rVV10 is typically 20 to 30% too narrow, by our tests.", "With spin–orbit coupling a gap in r²SCAN+rVV10 is usually too narrow, so it needn't be nearer the real one than the gap without.", "Its values with spin–orbit coupling are our DFT code's without it, plus the changes that VASP finds in r²SCAN, since our DFT code can't add it with our PAW files that hold 4f electrons in the core."], "values": {"formation_energy_eV_per_atom": -1.722, "energy_above_hull_meV_per_atom": 5, "band_gap_eV": 1.78, "gap_is_direct": false, "least_direct_gap_eV": 2.15, "density_g_per_cm3": 5.36, "volume_Å3_per_atom": 41.45, "magnetic_order_without_4f_moments": "none", "formation_energy_with_spin_orbit_eV_per_atom": -1.71, "band_gap_with_spin_orbit_eV": 1.51, "least_direct_gap_with_spin_orbit_eV": 2.04, "dimensions_of_bonding": 3, "is_polar": false, "nearest_neighbours_Å": {"Dy–Te": 3.11, "La–Te": 3.24, "Cs–Te": 3.77}, "neighbours": {"Cs1": "6 Te (4 at 3.77 and 2 at 3.86 Å) [CsTe₆ octahedron, angles 73 to 107°]", "Cs2": "6 Te (2 at 3.78, 2 at 3.79 and 2 at 3.84 Å) [CsTe₆ octahedron, angles 73 to 106°]", "La": "6 Te at 3.24 Å [LaTe₆ octahedron, angles 84 to 94°]", "Dy": "6 Te (4 at 3.11 and 2 at 3.12 Å) [DyTe₆ octahedron]", "Te1": "1 Dy at 3.12 Å, 2 La at 3.24 Å and 3 Cs (2 at 3.79 and 1 at 3.86 Å)", "Te2": "1 Dy at 3.11 Å, 2 La at 3.24 Å and 3 Cs (1 at 3.77, 1 at 3.78 and 1 at 3.84 Å)"}, "lowest_mixture_of_other_formulas": [{"formula": "CsLaTe2", "space_group": "R-3m", "share_of_atoms": 0.667, "formation_energy_eV_per_atom": -1.759, "structure_is_by_analogy": true}, {"formula": "CsDyTe2", "space_group": "P6_3/mmc", "share_of_atoms": 0.333, "formation_energy_eV_per_atom": -1.663, "structure_is_by_analogy": true}], "energy_above_that_mixture_meV_per_atom": 5}, "structure": {"cell": {"a": 8.053, "b": 13.947, "c": 9.255, "beta": 106.87}, "sites": [["Cs", "2a", 0, 0, 0], ["Cs", "4g", 0, 0.3295, 0], ["La", "4h", 0, 0.1662, 0.5], ["Dy", "2d", 0, 0.5, 0.5], ["Te", "4i", 0.2445, 0, 0.6973], ["Te", "8j", 0.2258, 0.3392, 0.6954]], "relaxed_in": "r²SCAN+rVV10", "before_relaxation": {"source": "a calculated one from the Alexandria database", "space_group": "C2/m", "cell": {"a": 8.138, "b": 14.096, "c": 9.332, "beta": 106.92}, "sites": [["Cs", "2a", 0, 0, 0], ["Cs", "4g", 0, 0.3309, 0], ["La", "4h", 0, 0.1664, 0.5], ["Dy", "2d", 0, 0.5, 0.5], ["Te", "4i", 0.2426, 0, 0.6944], ["Te", "8j", 0.2256, 0.3387, 0.6933]]}}, "notes_on_the_results": {"notes": ["Through its 6 Te, La shares edges with 3 La and 3 Dy. Through its 6 Te, Dy shares edges with 6 La. That count leaves out Cs.", "No moments survive from a start with parallel spins.", "The band gap is indirect, from Γ to the zone-boundary point k = (0, 1, 0). The least direct gap lies at a point near k = (0.5, 0.34, −0.46). Here k is in the reciprocal axes of the conventional cell.", "In VASP's r²SCAN, the gap with spin–orbit coupling is 1.56 eV, against 1.82 eV without it. Its band edges weren't searched for again with spin–orbit coupling, so its gap with that may be too wide."], "on_the_method": {"known_error": "On compounds with a large volume per atom in our tests, it missed measured formation enthalpies by 0.06 eV per atom and volumes by 1.7% on average. Its competing phases and elements may have used any of our builds. Put on one zero, their energies agreed within 0.13 meV per atom in nine of ten, but about one magnetic run in fifty ended in another state."}}, "run_times": {"relaxation_and_ground_state": ["The learned potential PET-OMat, first guess at the structure, which DFT may not use (12 atoms): 5 s on 4 vCPUs (AMD EPYC).", "Our DFT code, r²SCAN+rVV10 single point (12 atoms, 3×3×3 k-mesh, spin-polarised): 31 s on 4 vCPUs (Intel Xeon).", "Our DFT code, r²SCAN+rVV10 relaxation, 2 runs (12 atoms): 14 s (100 k-points, 2 steps) and 17 s (3×3×3 k-mesh, 6 steps) on 16 vCPUs (Intel Xeon).", "Our DFT code, r²SCAN+rVV10 single point with band energies, 3 runs (12 atoms, 3×3×3 k-mesh): from 13 s (bands at 34 k-points) to 23 s (bands at 59 k-points) on 16 vCPUs (Intel Xeon), summing to 56 s."]}}